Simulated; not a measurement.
{"fragment": "HI", "formula": "HI", "face": "η₂-CuAl(001)", "about": "Part of a network of reactions for the thermal atomic layer deposition of CuAl on itself. The slab was cut from the crystal at rev-vdW-DF2's lattice (a = 12.064, b = 4.085, c = 6.914 Å), and is 11.3 Å thick, with its lowest 70% of atoms held and Al and Cu outermost. That cell is monoclinic, with β = 124.9°. In rev-vdW-DF2 it had the lowest surface energy of 43 endings of 6 low-index faces that aren't polar, each in its smallest cell, at chemical potentials midway between those of the film's equilibria with its two neighbouring solids. In rev-vdW-DF2's tests of this slab with Cl, CO and an adatom, a finer k-mesh than the energies' moved an energy of adsorption by up to 0.02 eV (1.6%), a wider cell (where the site was the same) by 0.01 eV (1.1%), and more held layers by 0.05 eV (3.6%), where the percentages are of those energies' mean size. The film is taken to be this form of the crystal, though it may grow in another, or be amorphous.", "method": "Plane-wave PAW DFT. rev-vdW-DF2 made the structures and vibrations, from starts that learned potentials proposed, and r²SCAN+rVV10, optB88-vdW and RPBE are single points on those structures. optB88-vdW is close kin to rev-vdW-DF2, so their agreement shows little, and RPBE has no dispersion, so it binds large fragments too weakly. A star marks what is adsorbed. Each fragment is alone in its cell on a clean face, where a film that grows is crowded and rough. Energies are electronic, with no zero-point energy unless they say so. The slab is Al60Cu55, with its lowest 80 atoms held, in a cell of 1.23 nm² by 27.5 Å, with a dipole correction. Its k-mesh is 2×2 shifted for structures and 3×3 shifted for energies, which are extrapolated from a Gaussian smearing of 0.2 eV. Each energy had a search for lower electronic states. rev-vdW-DF2's also tested for a magnet, and the other methods have spin only where it found one. Free molecules and solids were relaxed in rev-vdW-DF2 too, in cells and meshes of their own, and each method has one cutoff for them and the slab. Atoms count as bonded within 1.22 times the sum of their covalent radii plus 0.1 Å, and hollows of different stacking aren't told apart. Wavenumbers are with the slab held still, so by the reduced mass the stretch of a bond to one of its atoms is too low, by up to about half where that atom is much the lighter.", "search": "The learned potential PET-MAD relaxed 32 starts, which were made by docking it at random sites. It then tried 16 changes to the lowest. Another learned potential relaxed 48 more starts. DFT relaxed 3 of the proposed structures.", "known_errors": ["Against 9 binding energies of H, O and small molecules on Ru, Rh and Ir, derived from measurements, the mean absolute error was 0.33 eV (29% of the mean size) in rev-vdW-DF2, 0.49 (43%) in r²SCAN+rVV10, 0.33 (29%) in optB88-vdW and 0.29 (25%) in RPBE. In rev-vdW-DF2, all of them were too strong. RPBE's error is mostly that of NH₃ and two alkanes, which it binds too weakly or not at all. In rev-vdW-DF2, 7 differences between them of over 0.2 eV (0.61 on average) were 25% off, and 100% had the right sign. So rev-vdW-DF2 missed our pass mark (0.2 eV and 25%, with differences under 50% off and 85% right in sign). Trends between faces are barely tested. No measured case had a halogen, a precursor or a large ligand, or was on Mo or a compound.", "A random 75 early fragments were searched again, about three times as hard and from another seed. In rev-vdW-DF2 that found a state over 0.1 eV lower (3% of a mean formation energy) in 6 of them, by at most 0.8 eV. The larger ones among them had had about 50 to 65 starts on PET-MAD, where later ones have 112."], "first_starts_that_became_something_else_on_PET-MAD": {"H* + I*": 24}, "adsorption_energy_eV": {"reaction": "HI(g) → HI*", "rev-vdW-DF2": -0.38, "r²SCAN+rVV10": -0.38, "optB88-vdW": -0.42, "RPBE": 0.02, "range": "0.44 eV, 147% of their mean size (0.04 eV without RPBE)", "signs": "too near zero to tell"}, "desorption": {"about": "Whole, by detailed balance with an ideal gas, assuming that every collision sticks with no barrier, on 15 sites a nm². It may react sooner. The adsorbate's atoms vibrate harmonically on a rigid slab, with imaginary modes and those under 50 cm⁻¹ raised to that, which understates the entropy of what is loosely bound.", "°C": [200, 300, 400], "rev-vdW-DF2_zero_point_change_on_adsorbing_eV": 0.02, "free_energy_of_adsorption_at_10_Pa_eV": {"rev-vdW-DF2": [0.66, 0.87, 1.08], "r²SCAN+rVV10": [0.66, 0.87, 1.08], "optB88-vdW": [0.62, 0.83, 1.04]}, "log10_rate_constant_per_s": {"rev-vdW-DF2": [10.9, 11.5, 11.8], "r²SCAN+rVV10": [10.9, 11.5, 11.9], "optB88-vdW": [10.5, 11.1, 11.6], "range": [0.4, 0.4, 0.3]}, "unbound_at_this_structure_or_too_weakly_bound_for_a_rate_in": ["RPBE"]}, "in_rev-vdW-DF2": {"bonded": "I to 1 Al", "bonds_to_the_slab_Å": {"I1–Al(s)": [3.1]}, "own_bonds_Å": {"I1–H2": 1.66}, "bader_charge_e": -0.08, "bader_charges_e": {"I1": -0.01, "H2": -0.07}, "work_function_eV": {"clean": 4.09, "with_it": 3.82}, "largest_move_of_a_slab_atom_Å": 0.13, "wavenumbers_cm-1": "23 24 45 202 305 1953", "poses_and_their_eV_above_it_on_the_structures_mesh": [["I to 1 Al", 0.0], ["no bond to the slab", 0.04]], "structure_Å": "I1 0.00 0.00 2.64; H2 0.63 1.08 3.73; Al(s) 0.77 1.29 -0.07"}, "doubts": ["Some of these results are doubtful; see the notes after them."], "notes_on_the_results": {"doubts": ["In DFT 1 of its 3 starts didn't stay whole, and the lowest of those became H* + I*, so this minimum may be a high and short-lived one, whose energy is no guide to how strongly the face binds it."]}, "run_times": ["a search for a fragment's poses with the learned potential PET-MAD (117 atoms): 174 s on 16 vCPUs (AMD EPYC).", "relaxations with a learned potential, and not DFT (117 atoms): 10 s on one shared H100.", "rev-vdW-DF2 relaxation of a slab, 4 runs (115 to 117 atoms): 109 to 299 s each on 16 vCPUs (AMD EPYC, Intel Xeon).", "rev-vdW-DF2 single point on a slab, with a search for lower electronic states, 4 runs (115 to 117 atoms): 61 to 746 s each on 16 vCPUs (Intel Xeon).", "r²SCAN+rVV10 single point on a slab, with a search for lower electronic states, 2 runs (115 to 117 atoms): 171 to 376 s each on 16 vCPUs (AMD EPYC).", "optB88-vdW single point on a slab, with a search for lower electronic states, 2 runs (115 to 117 atoms): 76 to 266 s each on 16 vCPUs (AMD EPYC, Intel Xeon).", "RPBE single point on a slab, with a search for lower electronic states, 2 runs (115 to 117 atoms): 43 to 52 s each on 16 vCPUs (AMD EPYC).", "rev-vdW-DF2 force constants of an adsorbate by finite differences in the DFT code (117 atoms): 462 s on 16 vCPUs (Intel Xeon)."]}